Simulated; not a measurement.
{"formula": "Na2Mg(CO3)2", "space_group": "R-3", "property": "the thermal expansion, the Grüneisen parameter, and the volume and bulk modulus when warm", "method": {"name": "quasi-harmonic phonons, starting from the crystal as relaxed in r²SCAN", "program": "The DFT code; the learned potential PET-OMAD; the learned potential PET-MAD; the learned potential PET-OMat", "settings": {"functional": "PBEsol", "axes": false}, "run_in": "PBEsol", "by_quantity": ["bulk modulus: PBEsol, Reuss's bound at 300 K, on the crystal relaxed again in that", "Grüneisen parameter: PBEsol, quasi-harmonic to first order, at 300 K, on the crystal relaxed again in that", "heat capacity: PBEsol, quasi-harmonic to first order, at constant pressure, with the electrons' part, if any, at 300 K, on the crystal relaxed again in that", "linear thermal expansion: PBEsol, quasi-harmonic to first order, at 300 K, on the crystal relaxed again in that; a mean over directions"], "in_general": "Phonons at a few wavevectors are calculated with the crystal pulled and pushed, after relaxing it in the chosen functional. Grüneisen's relation gives the expansion, at the volume of 0 K. Further anharmonicity and magnetic disorder are left out. For 50 simple crystals at 300 K, PBEsol and r²SCAN were typically 5–10% off measurement, and one time in ten a quarter off (Adachi, 2009; Corruccini and Gniewek, 1961; others). The DFT code gives the forces and stresses. Our own scripts take the compliance and the phonons by finite differences, and sum over the modes. Learned potentials, on structures that they relaxed, usually guide the choice of wavevectors and swelling.", "caveats": ["Learned potentials only chose its wavevectors and screened its stability.", "Here the full approximation takes each frequency as a straight line in the strain. In our test on seven cubic crystals, a fifth to a third of its rise over the first-order value came from that simplification.", "This first-order formula was chosen here over the full quasi-harmonic one because it matched measured expansions better, and this crystal may have been among those compared."]}, "caution": "Some of these results are doubtful; see the notes after them.", "values": {"mean_linear_thermal_expansion_at_300_K_by_PBEsol_in_10⁻⁶/K": 23.9, "mean_linear_thermal_expansion_from_300_to_1000_K_by_PBEsol_in_10⁻⁶/K": null, "mean_Grüneisen_parameter_at_300_K_by_PBEsol": 1.67, "thermal_pressure_coefficient_at_300_K_by_PBEsol_in_MPa/K": 4.33, "Reuss_bulk_modulus_at_300_K_by_PBEsol_in_GPa": "55.2 (and 65.7 at 0 K without vibrations)", "heat_capacity_at_constant_pressure_at_300_K_by_PBEsol_in_J/(K·mol_of_atoms)": 17.1, "volume_at_300_K_with_vibrations_by_PBEsol_in_Å³_per_atom": "10.77 (and 10.47 without them)", "mean_linear_thermal_expansion_at_300_K_in_the_full_quasi-harmonic_approximation_by_PBEsol_in_10⁻⁶/K": null, "share_of_the_positive_part_of_the_expansion_at_300_K_that_modes_with_a_negative_Grüneisen_parameter_cancel_by_PBEsol_in_%": 0}, "structure": {"cell": {"a": 4.929, "c": 16.25}, "sites": [["Na", "6c", 0, 0, 0.1979], ["Mg", "3a", 0, 0, 0], ["C", "6c", 0, 0, 0.4097], ["O", "18f", 0.0432, 0.451, 0.2556]], "relaxed_in": "r²SCAN", "starting_structure": "a measured one from the Crystallography Open Database"}, "notes_on_the_results": {"notes": ["Thermal expansion, quasi-harmonic to first order, in the DFT code with PBEsol, after relaxing the crystal again in that method, to 10.47 Å³ per atom. The phonons are frozen waves at one special wavevector, in a supercell of 22 atoms, with the crystal pulled and pushed by up to 0.8%. The wavevectors were chosen by the learned potentials PET-OMAD and PET-MAD, which give 30.2 and 20.8 × 10⁻⁶/K for the mean coefficient, on structures that the potentials relaxed and DFT didn't. In our tests such a set typically missed a denser one's mean coefficient by 1%, and one time in ten by 4%.", "At 300 K the mean linear coefficient is 23.9 × 10⁻⁶/K. The mean coefficient is 14.3 at 100 K, 21.5 at 200 K, 25.0 at 400 K, 25.6 at 500 K and 26.3 at 700 K. By 1000 K its mean length has changed by over 1.7%, beyond which this first-order theory isn't trusted. At face value, and if the crystal stays solid, it gives 26.8 at 1000 K, 27.0 at 1300 K and an average of 25.9 from 300 to 1000 K, which isn't counted as a result. The modes and the stiffness are kept as at 0 K, so a real crystal's coefficient usually rises further when hot.", "At 300 K the coefficient is the mean Grüneisen parameter, 1.67, times the heat capacity, 2.59 J/(K cm³), over three times the bulk modulus, 60.5 GPa by Reuss's bound, all at the volume that zero-point motion gives at 0 K. The first two multiply to the thermal pressure coefficient, by which the pressure rises at fixed volume: 4.33 MPa/K. The full quasi-harmonic approximation, which lets the crystal soften as it swells, gives 29.1 × 10⁻⁶/K, which differs by over 15%, and so isn't counted as a result. In our test on alkali halides it was, in PBEsol, 30 to 60% above measurement, and in r²SCAN 10 to 25%, while the first-order value was within 10% in both. Here the full approximation takes each frequency as a straight line in the strain. In our test on seven cubic crystals, a fifth to a third of its rise over the first-order value came from that simplification.", "The lowest third of the modes, at 147 cm⁻¹ on average and with 50% of their kinetic energy on O, have a Grüneisen parameter of 2.27, and add 15.5 × 10⁻⁶/K to the mean coefficient. For the middle third (321 cm⁻¹, 56% on O) those are 1.37 and 8.0, and for the highest (1067 cm⁻¹, 57% on O) 0.20 and 0.3. In our test, a finer set of wavevectors typically moved such a parameter by under 0.1, but by up to 0.4, and a frequency by up to 6%. Modes with a negative Grüneisen parameter cancel under 1% of what the rest adds.", "Zero-point motion changes the static crystal's volume by +1.44%, and warming to 300 K by a further +1.44%, which makes 10.77 Å³ per atom. That takes the bulk modulus from the static crystal's 65.7 GPa to 55.2. The heat capacity at 300 K is 16.6 J/(K·mol of atoms) at constant volume, and 17.1 at constant pressure.", "The calculated modes' frequencies follow, in cm⁻¹ at the volume of 0 K, with each one's Grüneisen parameter under an even pressure in brackets. At q = (0, 1/2, 1): 68 (1.19), 84 (4.22), 115 (2.39), 125 (3.19), 131 (3.97), 148 (2.30), 172 (0.75), 176 (1.61), 192 (1.49), 196 (1.56), 212 (2.13), 220 (1.11), 228 (0.67), 250 (1.76), 268 (1.12), 273 (1.84), 277 (1.05), 308 (1.35), 329 (2.01), 335 (1.91), 367 (1.55), 675 (0.22), 682 (0.26), 686 (0.24), 691 (0.29), 838 (−0.03), 856 (0.06), 1082 (0.27), 1082 (0.26), 1390 (0.28), 1452 (0.30), 1475 (0.29), 1498 (0.24). Here q is in the reciprocal axes of the conventional cell.", "In DFT the crystal is stable at the wavevectors that were calculated, near the volume that zero-point motion gives it, and hasn't been tested elsewhere. It is stable throughout the zone in the learned potentials PET-OMAD, PET-MAD and PET-OMat, on structures that the potentials relaxed and DFT didn't. Left out are defects, melting and other changes of phase, and any anharmonicity beyond the modes' shift with strain."], "on_the_method": {"caveats": ["The wavevectors were chosen by the learned potentials PET-OMAD and PET-MAD, which give 30.2 and 20.8 × 10⁻⁶/K for the mean coefficient, on structures that the potentials relaxed and DFT didn't. In our tests such a set typically missed a denser one's mean coefficient by 1%, and one time in ten by 4%.", "The full quasi-harmonic approximation, which lets the crystal soften as it swells and here, as a simplification, takes each frequency as a straight line in the strain, gives 29.1 × 10⁻⁶/K, which differs by over 15%, and so isn't counted as a result. In our test on alkali halides it was, in PBEsol, 30 to 60% above measurement, and in r²SCAN 10 to 25%, while the first-order value was within 10% in both.", "For the middle third (321 cm⁻¹, 56% on O) those are 1.37 and 8.0, and for the highest (1067 cm⁻¹, 57% on O) 0.20 and 0.3. In our test, a finer set of wavevectors typically moved such a parameter by under 0.1, but by up to 0.4, and a frequency by up to 6%."]}}, "run_times": {"this_calculation": ["PBEsol single point, 56 runs: from 4 s (11 atoms, 200 k-points) to 21 s (22 atoms, 48 k-points) on 4 vCPUs, summing to 10 min.", "PBEsol relaxation (11 atoms, 98 k-points, 7 steps): 9 s on 4 vCPUs (Intel Xeon).", "The learned potential PET-OMAD, relaxation, and quasi-harmonic phonons in supercells (11-atom unit cell): 44 s on 4 vCPUs (AMD EPYC).", "The learned potential PET-MAD, relaxation, and quasi-harmonic phonons in supercells (11-atom unit cell): 54 s on 4 vCPUs (AMD EPYC).", "The learned potential PET-OMat, relaxation, and quasi-harmonic phonons in supercells (11-atom unit cell): 38 s on 4 vCPUs (AMD EPYC).", "Together these used 51 vCPU-minutes."]}}